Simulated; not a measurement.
{"formula": "ErCoC", "space_group": "P4_2/mmc", "property": "Bader charges", "method": {"name": "r²SCAN, with Bader's analysis of the density", "program": "our DFT code", "known_error": "In our tests on ten compounds of lanthanides with 4f in the core, our DFT code's charge on the lanthanide was 0.03 to 0.08 e higher than VASP's, and no other element's differed by more."}, "notes": ["A Bader charge is not an oxidation state: in a salt it's usually smaller, and in an alloy it also counts how the atoms share the space.", "Our own script averages the atoms' charges, and gives any maximum of the density on a bond between two like atoms of a non-metal or metalloid to those atoms.", "Electrons between the atoms, as in an electride, count as an atom's unless the density has a maximum there.", "The remaining notes are on the crystal's structure and ground state.", "Er is calculated as trivalent, with its 4f electrons held in the core, so their moment and levels are left out. Its PAW file is pslibrary's, regenerated with an added f projector that was set by agreement with VASP.", "r²SCAN can give a metal moments that are too large, or that the real one lacks, and can choose the wrong order."], "values": {"mean_charges_e": {"Er": 1.74, "Co": -0.06, "C": -1.67}, "mean_basin_volumes_Å3": {"Er": 14.6, "Co": 16.4, "C": 13.2}}, "structure": {"cell": {"a": 3.612, "c": 6.781}, "sites": [["Er", "2e", 0, 0, 0.25], ["Co", "2b", 0.5, 0.5, 0], ["C", "2c", 0, 0.5, 0]], "relaxed_in": "r²SCAN", "starting_structure": "a calculated one from the Materials Project"}, "ground_state": {"method": "r²SCAN", "program": "our DFT code", "energy_above_hull_meV_per_atom": 0, "magnetic_order_without_4f_moments": "antiferromagnetic"}, "run_times": {"this_property": ["Our DFT code, r²SCAN single point with Bader charges (24 atoms, 245 k-points, spin-polarised): 40 s on 16 vCPUs (AMD EPYC)."]}}